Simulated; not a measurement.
{"formula": "ScRuIrGa", "space_group": "Pmmm", "property": "orbital make-up of the electronic states", "method": {"name": "r²SCAN, with Löwdin's projections of the states", "program": "our DFT code", "known_error": "In our tests on 61 crystals, our DFT code and VASP agreed within 0.05 eV on a centre and 1 point on a share nine times in ten, but another choice of orbitals often changes a share by 10 to 60% of itself, and typically moves a centre by 0.1 eV, or by 0.3 for an early metal's d and 0.7 for a metal's p."}, "notes": ["Our DFT code projects the states on free atoms' orbitals, made orthogonal by Löwdin's method, and our own script averages over energy, so counts and shares are approximate.", "A shell's centre is the mean energy of the middle 80% of its filled states, over all its element's atoms, and its marks are the means around their 10% and 90% points. Its count includes its share of the bonds, so a formally empty shell has one too.", "Energies are from the Fermi level, and states are counted down to −12 eV, or −17 for Sc 3d, Ga 4s and Ga 4p. A shell may have gaps between its marks, so its centre is a mean and needn't be a level. Weight in a distant band can pull a mark far out, and the centre too.", "Densities of states are of both spins, and are converged to about 5%, except beside narrow peaks and in dips. Those at the Fermi level are averaged over about 0.1 eV, so beside a steep edge they take in its tail.", "The rest of the states lies in shells that aren't named, such as most elements' outer s, or in no orbital, as between the atoms. Most metals' empty p shells aren't projected on, so their neighbours' counts and shares take in part of that weight.", "The d shell of Sc is wide enough to take in part of the neighbours' states, so its weight in the filled states and at the Fermi level can be too high.", "These states are calculated without spin–orbit coupling, which would split Ir 5d."], "structure": {"cell": {"a": 3.178, "b": 4.302, "c": 4.344}, "sites": [["Sc", "1a", 0, 0, 0], ["Ru", "1f", 0.5, 0.5, 0], ["Ir", "1d", 0.5, 0, 0.5], ["Ga", "1g", 0, 0.5, 0.5]], "relaxed_in": "r²SCAN", "starting_structure": "a calculated one from the Alexandria database"}, "values": {"filled_shells": {"Sc 3d": {"electrons_per_atom": 1.9, "centre_eV": -2.66, "lower_mark_eV": -5.1, "upper_mark_eV": -0.8}, "Ru 4d": {"electrons_per_atom": 7.5, "centre_eV": -1.83, "lower_mark_eV": -4.0, "upper_mark_eV": -0.5}, "Ir 5d": {"electrons_per_atom": 8.1, "centre_eV": -2.78, "lower_mark_eV": -4.5, "upper_mark_eV": -0.9}, "Ga 4s": {"electrons_per_atom": 1.1, "centre_eV": -7.35, "lower_mark_eV": -8.9, "upper_mark_eV": -3.8}, "Ga 4p": {"electrons_per_atom": 2.3, "centre_eV": -3.48, "lower_mark_eV": -6.2, "upper_mark_eV": -1.0}}, "states_at_the_fermi_level_per_eV_per_atom": 0.38, "mean_states_per_eV_per_atom_in_ranges_from_the_fermi_level": {"−1.5 to 0 eV": 1.02, "−0.3 to 0 eV": 0.58, "0 to 0.3 eV": 0.35, "0 to 1.5 eV": 0.23}, "shares_at_the_fermi_level_percent": {"Ru 4d": 34, "Ir 5d": 26, "Sc 3d": 14, "Ga 4p": 12, "Ga 4s": 1, "the rest": 13}, "states_at_the_fermi_level_per_eV_per_atom_of_its_element": {"Sc 3d": 0.21, "Ru 4d": 0.52, "Ir 5d": 0.39, "Ga 4s": 0.02, "Ga 4p": 0.18}}, "ground_state": {"method": "r²SCAN", "program": "our DFT code", "energy_above_hull_meV_per_atom": 15, "magnetic_order": "none"}, "notes_on_the_results": {"notes": ["Within 1.5 eV of the Fermi level the density of states, per eV and atom and averaged over about 0.1 eV, is highest (1.33) at −1.10 eV. Within 1.5 eV of the Fermi level it is lowest (0.076) at +1.05 eV."]}, "run_times": {"this_property": ["Our DFT code, r²SCAN single point with density of states (4 atoms, 704 k-points, 4,725-point k-mesh for the density of states): 27 s on 4 vCPUs (AMD EPYC)."]}}